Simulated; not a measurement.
{"guest": "Pt", "face": "NiAl(110)", "about": "Pt in place of Al, from the face inwards. That bears on whether it gathers at the face of a growing film of NiAl, or is buried in it. The face was cut from the crystal with a = 2.88 Å, with Al and Ni outermost.", "method": "Plane-wave PAW DFT in VASP 6.6.1, with its usual datasets at 450 eV. rev-vdW-DF2 made the structures, from the proposals of the learned potential PET-MAD. RPBE, BEEF-vdW and r²SCAN+rVV10 are single points on those, with all lengths scaled to each one's own lattice. The face is an ideal one, in a small cell with no other defect, and energies are electronic unless they say otherwise. The slab is Al36Ni36, 10.3 Å thick with its lowest 24 atoms held, in a cell of 0.70 nm² by 23.7 Å. Its k-mesh is 3×3 for structures and 4×4 shifted for energies, which are extrapolated from a Gaussian smearing of 0.2 eV, and have a dipole correction. The slab's runs have no spin, and each state was tested for a magnet from one start in rev-vdW-DF2. Against rev-vdW-DF2's, lengths are +1.3% in RPBE, +0.7% in BEEF-vdW, -0.7% in r²SCAN+rVV10. The guest is counted from solid Pt, and the atom that it replaces from solid Al, which needn't be in equilibrium with this compound.", "search": "One Al atom was replaced in each of 3 of its planes. At each site, PET-MAD relaxed 32 starts up to 1.5 Å off the site, and DFT the lowest one or two that stayed within 2.4 Å of it and left the other atoms on theirs. Any structure in which whole planes of the film had slid was set aside, even if lower, since these values are for the unfaulted film. The guest may be lower between the atoms, on top of the face, or where a neighbour has filled the site, none of which is sought here, and nor is any barrier.", "known_errors": ["Our check against measurements, mostly quoted ones, had only lone atoms in pure metals, with no halogen and only two on a lattice site. It added the interstitials' zero-point energies. For the deepest H's energy against the enthalpy of solution in the bulk, in 14 cases (H), rev-vdW-DF2 was off by a mean 0.11 eV (24% of their mean size), and by 21% in the changes between them, which met our mark. The first figure is 42% in RPBE, 52% in BEEF-vdW and 23% in r²SCAN+rVV10. For the face's state against the deepest, beside the enthalpy of segregation, in 15 cases (C, S, Si and H), rev-vdW-DF2 was off by a mean 0.29 eV (23% of their mean size), and by 56% in the changes between them, which missed our mark. The first figure is 25% in RPBE, 25% in BEEF-vdW and 30% in r²SCAN+rVV10. Those on a lattice site were off by 0.70 eV (50%) and 0.75 eV (79%), against measurements that we had marked beforehand as weak.", "In random samples, the differences between a case's states and tops moved by a mean 0.01 eV (1% of their mean size) and at most 0.10 eV, in 174 cases, with two more k-points each way in rev-vdW-DF2. Lone atoms' formation energies then moved by a mean 0.01 eV (1% of their mean size) and at most 0.14 eV, in 171 cases. The Bader charges' grid wasn't tested.", "Our DFT code, a second code with its own datasets, differed on the energies between states and tops by a mean 0.02 eV (1% of their mean size) and at most 0.14 eV, in 122 cases, and in r²SCAN+rVV10 by a mean 0.02 eV (1% of their mean size) and at most 0.15 eV, in 122 cases. It didn't repeat the formation energies.", "On lattice sites, a larger slab moved those differences in rev-vdW-DF2 by a mean 0.11 eV (13% of their mean size) and at most 0.53 eV, in 18 cases, and the formation energies by a mean 0.09 eV (5% of their mean size) and at most 0.59 eV, in 20 cases.", "Between the atoms, a larger slab moved those differences in rev-vdW-DF2 by a mean 0.08 eV (4% of their mean size) and at most 0.37 eV, in 9 cases, and the formation energies by a mean 0.05 eV (4% of their mean size) and at most 0.20 eV, in 9 cases.", "With three times the starts, on the same potential, 1 of 119 states and 1 of 15 tops were new or over 0.05 eV lower."], "sites": [{"site_under_the_outermost_atoms_Å": 0.0, "the_guest_lies": "in the site", "formation_energy_eV": {"rev-vdW-DF2": 0.82, "RPBE": 0.58, "BEEF-vdW": 0.66, "r²SCAN+rVV10": 0.92, "range": "0.34 eV, 46% of their mean size", "signs": "agree"}, "energy_over_that_at_4.2_Å_eV": {"rev-vdW-DF2": 0.2, "RPBE": 0.01, "BEEF-vdW": -0.02, "r²SCAN+rVV10": 0.15, "range": "0.22 eV, of values near zero", "signs": "too near zero to tell"}, "in_rev-vdW-DF2": {"move_off_the_site_Å": 0.1, "height_over_the_clean_face's_outermost_atoms_Å": -0.1, "nearest_neighbours_Å": {"Ni": [2.59, 2.59, 2.59, 2.59, 2.61, 2.61], "Al": [2.73, 2.74, 2.8, 2.8]}, "bader_charge_e": -1.1, "largest_move_of_a_film_atom_Å": 0.15, "it_and_its_neighbours_Å": "Pt 0.00 0.00 -0.10; Ni -2.50 0.68 -0.16; Ni 2.50 -0.68 -0.16; Ni -1.51 -2.10 -0.17; Ni 1.51 2.11 -0.17; Ni 0.49 -1.41 -2.24; Ni -0.49 1.41 -2.24; Al 0.91 -2.58 0.00; Al -0.91 2.58 0.00; Al 1.88 0.66 -2.07; Al -1.88 -0.66 -2.07"}}, {"site_under_the_outermost_atoms_Å": 2.1, "the_guest_lies": "in the site", "formation_energy_eV": {"rev-vdW-DF2": 0.77, "RPBE": 0.7, "BEEF-vdW": 0.8, "r²SCAN+rVV10": 0.95, "range": "0.25 eV, 31% of their mean size", "signs": "agree"}, "energy_over_that_at_4.2_Å_eV": {"rev-vdW-DF2": 0.15, "RPBE": 0.12, "BEEF-vdW": 0.12, "r²SCAN+rVV10": 0.17, "range": "0.05 eV, 36% of their mean size", "signs": "agree"}, "in_rev-vdW-DF2": {"move_off_the_site_Å": 0.02, "height_over_the_clean_face's_outermost_atoms_Å": -2.15, "nearest_neighbours_Å": {"Ni": [2.55, 2.55, 2.6, 2.6, 2.61, 2.61, 2.61, 2.61], "Al": [2.76, 2.76, 2.83, 2.83, 2.85, 2.85]}, "bader_charge_e": -1.22, "largest_move_of_a_film_atom_Å": 0.15, "it_and_its_neighbours_Å": "Pt 0.00 0.00 -2.15; Ni 0.53 -1.49 -0.14; Ni -0.53 1.49 -0.14; Ni 1.46 2.15 -2.12; Ni -1.46 -2.15 -2.12; Ni 0.51 -1.45 -4.25; Ni -0.51 1.45 -4.25; Ni -2.50 0.75 -2.12; Ni 2.50 -0.75 -2.12; Al 1.85 0.65 -4.09; Al -1.85 -0.65 -4.09; Al -1.86 -0.65 -0.11; Al 1.86 0.65 -0.11; Al -0.95 2.69 -2.15; Al 0.95 -2.69 -2.15"}}, {"site_under_the_outermost_atoms_Å": 4.2, "the_guest_lies": "in the site", "formation_energy_eV": {"rev-vdW-DF2": 0.62, "RPBE": 0.58, "BEEF-vdW": 0.68, "r²SCAN+rVV10": 0.77, "range": "0.19 eV, 29% of their mean size", "signs": "agree"}, "in_rev-vdW-DF2": {"move_off_the_site_Å": 0.01, "height_over_the_clean_face's_outermost_atoms_Å": -4.16, "nearest_neighbours_Å": {"Ni": [2.62, 2.62, 2.62, 2.62, 2.62, 2.62, 2.63, 2.63], "Al": [2.78, 2.78, 2.78, 2.78, 2.81, 2.81]}, "bader_charge_e": -1.32, "largest_move_of_a_film_atom_Å": 0.15, "it_and_its_neighbours_Å": "Pt 0.00 0.00 -4.16; Ni -1.49 -2.15 -4.14; Ni 0.51 -1.44 -6.29; Ni 1.49 2.15 -4.14; Ni -0.50 1.44 -6.29; Ni -2.52 0.74 -4.15; Ni 2.52 -0.74 -4.15; Ni -0.51 1.46 -2.04; Ni 0.51 -1.46 -2.03; Al -1.84 -0.65 -2.18; Al 1.85 0.65 -2.18; Al -1.85 -0.65 -6.13; Al 1.86 0.65 -6.13; Al 0.94 -2.64 -4.16; Al -0.94 2.65 -4.16"}}], "run_times": ["rev-vdW-DF2 single points on a crystal at several volumes in VASP, 3 runs (1 to 2 atoms): 353 to 381 s each on 16 vCPUs (AMD EPYC, Intel Xeon).", "RPBE single points on a crystal at several volumes in VASP, 3 runs (1 to 2 atoms): 19 to 28 s each on 16 vCPUs (AMD EPYC).", "BEEF-vdW single points on a crystal at several volumes in VASP, 3 runs (1 to 2 atoms): 347 to 467 s each on 16 vCPUs (AMD EPYC).", "r²SCAN+rVV10 single points on a crystal at several volumes in VASP, 3 runs (1 to 2 atoms): 86 to 132 s each on 16 vCPUs (AMD EPYC).", "a search with the learned potential PET-MAD, 4 runs (72 atoms): 53 to 69 s each on 16 vCPUs (AMD EPYC).", "rev-vdW-DF2 relaxation of a slab in VASP, with the learned potential PET-MAD choosing the steps, 5 runs (72 atoms): 587 to 1,039 s each on 16 vCPUs (AMD EPYC, Intel Xeon).", "rev-vdW-DF2 single point on a slab in VASP, with Bader's charges by critic2, 4 runs (72 atoms): 435 to 558 s each on 16 vCPUs (AMD EPYC, Intel Xeon).", "RPBE, BEEF-vdW and r²SCAN+rVV10 single points on a slab in VASP, 4 runs (72 atoms): 2,386 to 3,608 s each on 16 vCPUs (AMD EPYC, Intel Xeon).", "rev-vdW-DF2 test for spin in VASP, 4 runs (72 atoms): 1,270 to 1,638 s each on 16 vCPUs (AMD EPYC, Intel Xeon)."]}